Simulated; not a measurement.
{"series": "SH on the dangling bonds in a stack of SiO₂ on Si(001)", "what_changes": "the site", "about": "These values are gathered from the members' own records, and the series may have further members that aren't given here. A pair of members is compared in the methods that have both. The methods disagree on it if two put it in opposite orders, each by more than any stated margin, and it's otherwise too close to tell if one is within that margin. Signs are counted likewise. A percentage is null where the mean size is within the margin. Agreement between methods doesn't show that they're right.", "quantities": [{"quantity": "the binding energy against the free atoms or radicals, in eV, with the Fermi level at mid-gap in Si", "methods_and_checks": ["Plane-wave PAW DFT, with waves that fade out about a cutoff of 510 eV and end at 561, the one k-point (¼, ¼, ¼) and 0.01 eV of Gaussian smearing. The meta-GGA r²SCAN and the screened hybrid HSE06 each relaxed all the atoms, at a fixed lattice. The learned potential PET-MAD proposed the forms. Each defect is in its lowest held charge, and a group such as OH is whole unless a note says otherwise. A layer's band edges are calculated apart, in the same functional on a k-mesh, and lined up by the potential at its inner atoms. They are the bulk material's, and lack a thin layer's confinement, though a monolayer's are those of the lone sheet. A crystal's have r²SCAN's shift from spin–orbit coupling, which nothing else has, and a glass's lie in the tails of its bands. Against 10 measured activation energies of H₂'s reaction with dangling bonds and of the H's loss, with zero-point terms, HSE06 was 0.35 eV off on average (16% of their size). That missed our marks, but beat predicting no change between like cases. The others' mean misses were: HISS 0.36 eV (17%), r²SCAN 0.39 eV (18%). At the Si and Ge of a channel, its barriers counted from H₂ in the gas were on average 0.33 eV too low (21%), and its energies to free an H atom 0.48 eV too high (18%). Some of the measured barriers count from H₂ dissolved in the oxide, which could move that first error by 0.1 eV (6%) either way. Those are all in Si, SiGe, SiC or SiO₂, and no other material's, passivant's or step's energy was checked. r²SCAN's anharmonic X–H stretches were on average 2.6% from 12 measured ones, some of them on free surfaces. That failed our check, as it did no better between like cases than predicting no change. Against 10 measured levels of dangling bonds at Si and SiC under SiO₂, HSE06 was 0.58 eV off on average (28% of the gap). That failed our check, as it did no better between like cases than predicting no change. On Si its +1/0 levels were on average 0.31 eV too low (28%), and its 0/−1 levels 0.13 eV too high (12%). On SiC those of a C adatom over a second-layer C, which may not be the measured centre, were 2.01 eV too high (62%). Against 46 measured levels of main-group defects in bulk crystals, placed in the middle of such stacks' channels, HSE06 gave a value for 43, and was 0.13 eV off on average (7% of the gap). That missed our marks, but beat predicting no change between like cases. Against 24 measured levels of transition metals placed likewise, HSE06 was 0.18 eV off on average (13% of the gap). That passed our check. Against 9 measured levels in insulators, which are less surely assigned, HSE06 gave a value for 7, and was 0.54 eV off on average (8% of the insulator's calculated gap), mostly too low. That missed our marks, but beat predicting no change between like cases. Against 36 measured valence offsets at insulators, HSE06 was 0.73 eV off on average (36% of their size), mostly too low. That missed our marks, but beat predicting no change between like cases. HSE06's isotropic hyperfine couplings were a median of 22% from 9 measured ones. That missed our marks, but beat predicting no change between like cases. For SiO₂ on Si(001), the HSE06 barrier for holes from Si into amorphous SiO₂, as a mean over its interfaces, is 0.74 eV (17%) under the median of 4 laboratories' measurements. For SiO₂ on Si(001), the HSE06 barrier for electrons from the valence edge of Si into amorphous SiO₂, as a mean over its interfaces, is 0.49 eV (12%) under the median of 2 laboratories' measurements."], "members": [{"member": "a dangling bond on Si, backed by three O, at H139, 3.1 Å into the amorphous SiO₂ from interface 1, Si(001) under SiO₂", "note": "The stack was built round an H atom at this site, so a larger passivant may have less room than one that was there as the insulator grew.", "HSE06": 4.11, "HISS": 4.15, "r²SCAN": 4.19}, {"member": "a dangling bond on Si, backed by three Si (a model of the Pb1 centre), at H136, 0.7 Å into the Si from interface 2, Si(001) under SiO₂", "note": "The stack was built round an H atom at this site, so a larger passivant may have less room than one that was there as the insulator grew.", "HSE06": 2.68, "HISS": 2.76, "r²SCAN": 2.81}], "agreement": {"margin": 0.05, "all methods": {"on_each_member's_sign": {"agree": 2, "disagree": 0}, "on_each_pair's_order": {"agree": 1, "disagree": 0}}, "HISS against HSE06": {"on_each_member's_sign": {"agree": 2, "disagree": 0}, "on_each_pair's_order": {"agree": 1, "disagree": 0}, "mean_difference": 0.06, "mean_absolute_difference_as_percent_of_the_mean_size": 1.8, "mean_absolute_difference_in_changes_between_members_as_percent_of_their_mean_size": 2.8}, "r²SCAN against HSE06": {"on_each_member's_sign": {"agree": 2, "disagree": 0}, "on_each_pair's_order": {"agree": 1, "disagree": 0}, "mean_difference": 0.105, "mean_absolute_difference_as_percent_of_the_mean_size": 3.1, "mean_absolute_difference_in_changes_between_members_as_percent_of_their_mean_size": 3.5}}}, {"quantity": "the energy that passivation takes up, in eV, with atoms exchanged with their elements and the Fermi level at mid-gap in Si", "methods_and_checks": ["Plane-wave PAW DFT, with waves that fade out about a cutoff of 510 eV and end at 561, the one k-point (¼, ¼, ¼) and 0.01 eV of Gaussian smearing. The meta-GGA r²SCAN and the screened hybrid HSE06 each relaxed all the atoms, at a fixed lattice. The learned potential PET-MAD proposed the forms. Each defect is in its lowest held charge, and a group such as OH is whole unless a note says otherwise. A layer's band edges are calculated apart, in the same functional on a k-mesh, and lined up by the potential at its inner atoms. They are the bulk material's, and lack a thin layer's confinement, though a monolayer's are those of the lone sheet. A crystal's have r²SCAN's shift from spin–orbit coupling, which nothing else has, and a glass's lie in the tails of its bands. Against 10 measured activation energies of H₂'s reaction with dangling bonds and of the H's loss, with zero-point terms, HSE06 was 0.35 eV off on average (16% of their size). That missed our marks, but beat predicting no change between like cases. The others' mean misses were: HISS 0.36 eV (17%), r²SCAN 0.39 eV (18%). At the Si and Ge of a channel, its barriers counted from H₂ in the gas were on average 0.33 eV too low (21%), and its energies to free an H atom 0.48 eV too high (18%). Some of the measured barriers count from H₂ dissolved in the oxide, which could move that first error by 0.1 eV (6%) either way. Those are all in Si, SiGe, SiC or SiO₂, and no other material's, passivant's or step's energy was checked. r²SCAN's anharmonic X–H stretches were on average 2.6% from 12 measured ones, some of them on free surfaces. That failed our check, as it did no better between like cases than predicting no change. Against 10 measured levels of dangling bonds at Si and SiC under SiO₂, HSE06 was 0.58 eV off on average (28% of the gap). That failed our check, as it did no better between like cases than predicting no change. On Si its +1/0 levels were on average 0.31 eV too low (28%), and its 0/−1 levels 0.13 eV too high (12%). On SiC those of a C adatom over a second-layer C, which may not be the measured centre, were 2.01 eV too high (62%). Against 46 measured levels of main-group defects in bulk crystals, placed in the middle of such stacks' channels, HSE06 gave a value for 43, and was 0.13 eV off on average (7% of the gap). That missed our marks, but beat predicting no change between like cases. Against 24 measured levels of transition metals placed likewise, HSE06 was 0.18 eV off on average (13% of the gap). That passed our check. Against 9 measured levels in insulators, which are less surely assigned, HSE06 gave a value for 7, and was 0.54 eV off on average (8% of the insulator's calculated gap), mostly too low. That missed our marks, but beat predicting no change between like cases. Against 36 measured valence offsets at insulators, HSE06 was 0.73 eV off on average (36% of their size), mostly too low. That missed our marks, but beat predicting no change between like cases. HSE06's isotropic hyperfine couplings were a median of 22% from 9 measured ones. That missed our marks, but beat predicting no change between like cases. For SiO₂ on Si(001), the HSE06 barrier for holes from Si into amorphous SiO₂, as a mean over its interfaces, is 0.74 eV (17%) under the median of 4 laboratories' measurements. For SiO₂ on Si(001), the HSE06 barrier for electrons from the valence edge of Si into amorphous SiO₂, as a mean over its interfaces, is 0.49 eV (12%) under the median of 2 laboratories' measurements."], "members": [{"member": "a dangling bond on Si, backed by three O, at H139, 3.1 Å into the amorphous SiO₂ from interface 1, Si(001) under SiO₂", "note": "The stack was built round an H atom at this site, so a larger passivant may have less room than one that was there as the insulator grew.", "HSE06": -2.77, "HISS": -2.91, "r²SCAN": -2.75}, {"member": "a dangling bond on Si, backed by three Si (a model of the Pb1 centre), at H136, 0.7 Å into the Si from interface 2, Si(001) under SiO₂", "note": "The stack was built round an H atom at this site, so a larger passivant may have less room than one that was there as the insulator grew.", "HSE06": -1.34, "HISS": -1.52, "r²SCAN": -1.37}], "agreement": {"margin": 0.05, "all methods": {"on_each_member's_sign": {"agree": 2, "disagree": 0}, "on_each_pair's_order": {"agree": 1, "disagree": 0}}, "HISS against HSE06": {"on_each_member's_sign": {"agree": 2, "disagree": 0}, "on_each_pair's_order": {"agree": 1, "disagree": 0}, "mean_difference": -0.16, "mean_absolute_difference_as_percent_of_the_mean_size": 7.8, "mean_absolute_difference_in_changes_between_members_as_percent_of_their_mean_size": 2.8}, "r²SCAN against HSE06": {"on_each_member's_sign": {"agree": 2, "disagree": 0}, "on_each_pair's_order": {"agree": 1, "disagree": 0}, "mean_difference": -0.005, "mean_absolute_difference_as_percent_of_the_mean_size": 1.2, "mean_absolute_difference_in_changes_between_members_as_percent_of_their_mean_size": 3.5}}}]}